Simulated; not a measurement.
{"formula": "CrRu2", "space_group": "Cm", "property": "electric field gradients and quadrupole couplings", "method": {"name": "r²SCAN", "program": "dft", "known_error": "In our tests on 74 crystals, none a known magnet or with a U, 83 quadrupole couplings lay typically 10% from the measured ones, but small ones can be far off, and in four salts with nearly degenerate d orbitals Fe's Mössbauer splittings were mostly 1.6 to 3 times too large."}, "notes": ["The gradients are for atoms at rest. Vzz is the tensor's principal value of largest size. A coupling is the size of eQVzz/h, for the isotope's tabulated quadrupole moment Q (Stone, IAEA, INDC(NDS)-0833, 2021). A site's number counts its element's sites in the structure's order.", "The gradients are those of the magnetic state, whose order, uneven filling of the orbitals or slight distortion can give a site a gradient or an asymmetry that the structure's symmetry forbids. Where it makes a site's atoms differ, the largest is given. An NQR line leaves out the hyperfine field of that order, which would split it.", "The remaining notes are on the crystal's structure and ground state.", "r²SCAN puts the magnetic metals Cr, Fe and Co too low in energy beside many of their compounds, so one that has been made can seem unstable, most of all where that element is among its competing phases.", "r²SCAN can give a metal moments that are too large, or that the real one lacks, and can choose the wrong order."], "caution": "Some of these results are doubtful; see the notes after them.", "values": {"sites": {"Cr1": {"Vzz_1e21_V_per_m2": -1.61, "asymmetry": 0.99, "isotope": "53Cr", "quadrupole_coupling_size_MHz": 5.83, "highest_NQR_line_MHz": 3.35}, "Cr2": {"Vzz_1e21_V_per_m2": 1.15, "asymmetry": 0.93, "Vzz_axis": "along its bonds to Cr and Ru", "isotope": "53Cr", "quadrupole_coupling_size_MHz": 4.16, "highest_NQR_line_MHz": 2.36}, "Ru1": {"Vzz_1e21_V_per_m2": 0.82, "asymmetry": 0.54, "isotope": "101Ru", "quadrupole_coupling_size_MHz": 9.16, "highest_NQR_line_MHz": 2.61}, "Ru2": {"Vzz_1e21_V_per_m2": -1.0, "asymmetry": 0.8, "isotope": "101Ru", "quadrupole_coupling_size_MHz": 11.2, "highest_NQR_line_MHz": 3.05}, "Ru3": {"Vzz_1e21_V_per_m2": -1.64, "asymmetry": 0.12, "isotope": "101Ru", "quadrupole_coupling_size_MHz": 18.3, "highest_NQR_line_MHz": 5.47}, "Ru4": {"Vzz_1e21_V_per_m2": -1.45, "asymmetry": 0.53, "isotope": "101Ru", "quadrupole_coupling_size_MHz": 16.1, "highest_NQR_line_MHz": 4.6}}}, "structure": {"cell": {"a": 9.698, "b": 2.697, "c": 6.307, "beta": 103.65}, "sites": [["Cr", "2a", 0, 0, 0], ["Cr", "2a", 0.3283, 0, 0.6585], ["Ru", "2a", 0.0549, 0, 0.6089], ["Ru", "2a", 0.3869, 0, 0.2748], ["Ru", "2a", 0.665, 0, 0.3313], ["Ru", "2a", 0.7204, 0, 0.9396]], "relaxed_in": "r²SCAN", "starting_structure": "a calculated one from the Alexandria database"}, "ground_state": {"method": "r²SCAN", "program": "dft", "energy_above_hull_meV_per_atom": 79, "magnetic_order": "antiferromagnetic"}, "notes_on_the_results": {"notes": ["By Löwdin's projections, Cr1's d orbitals hold 4.99 electrons, and dxy + dx²−y² − (dxz + dyz)/2 − dz² is +0.02, with z along the axis of Vzz; Cr2's d orbitals hold 5.00 electrons, and dxy + dx²−y² − (dxz + dyz)/2 − dz² is +0.03, with z along the axis of Vzz. These counts move charge from anions to cations, so they compare only between sites with like neighbours, and to about 0.03 electron. A positive imbalance makes Vzz more positive, but uneven p orbitals, which aren't counted, often outweigh it.", "At Ru1, Ru2, Ru3 and Ru4, a coarser mesh of k-points may change the gradient by up to a quarter, or by 0.04 × 10²¹ V/m² where it is small.", "Where the asymmetry is near 1, Vzz's sign and axis say little.", "The remaining notes are on the crystal's structure and ground state.", "In its magnetic order, a distortion shifts atoms by up to 0.02 Å, which is averaged out in the structure that is given."]}, "run_times": {"this_property": ["r²SCAN single point with electric field gradients, 2 runs (24 atoms, spin-polarised): 3.0 min (288 k-points) and 9.9 min (616 k-points) on 16 vCPUs (Intel Xeon).", "r²SCAN single point (24 atoms, 288 k-points, spin-polarised): 5.1 min on 16 vCPUs (Intel Xeon).", "Together these used 4.8 vCPU-hours."]}}